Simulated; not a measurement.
{"material": "Pm-3m NdHg(110) on Pm-3m ScAl₃(100)", "family": "joints between two conductors", "design": {"substrate": "ScAl3", "film": "NdHg", "fit": 1}, "method": "One abrupt interface between two stoichiometric slabs in vacuum, at 0 K, with the film strained to the substrate. Indices are on the axes of each space group's standard setting. Each crystal was relaxed beforehand in r²SCAN+rVV10 in VASP. The learned potential PET-MAD ranked its faces and endings, and with D3 chose the arrangement, and but for magnetic metals and some other magnets set the film's thinning and inner displacements and each slab's far face, which DFT holds as they are. r²SCAN+rVV10 in our DFT code (PAW, 480 eV, dipole correction) relaxed up to 6 Å on each side of the interface, and the same atoms of each slab alone, for up to three pairs of endings. The values are those of the pair with the highest work of separation less the cost of its two cuts, which is the potential's less what the bare slabs gain in DFT.", "check_against_measurements": {"summary": "The works were compared with published values for 30 pairs. The 6 pairs of solid elements, whose values rest on estimated surface energies, were 0.27 J/m² off (root mean square), but the 24 of a metal on a carbide, nitride or boride, mostly measured as liquid drops and then raised by 28% (the median by which the solid metals' calculated surface energies exceed their liquids' measured surface tensions), were 1.3 J/m² too high on average, and their differences hardly beat predicting none (1.15 against 1.26 J/m²). The work functions of 41 faces, nearly all of elements, were 0.31 eV off, and 0.11 eV too low on average. Works between other compounds, and the distance, are unchecked. About a fifth of the library was added after this comparison: most of its magnets, ordered alloys and semimetals, every crystal of over 24 atoms, and those with Pr, Nd or a noble gas.", "properties": {"work of separation": {"bar": "missed, with an error in a change of 1.18 J/m², against a bar of 0.45 and 1.44 for predicting no change", "least_change_taken_as_resolved": "1.45 J/m²"}, "contact potential": {"bar": "missed, with an error in a change of 0.41 eV, against a bar of 0.30 and 0.82 for predicting no change", "least_change_taken_as_resolved": "0.45 eV"}}}, "warnings": ["The 4f electrons of Nd are held in the core, as for a trivalent atom, by pslibrary's PAW files with an added f projector that was set by agreement with VASP.", "Nothing tests how far the two crystals would react in time, or whether this interface could be grown. Other faces, endings or oxygen contents can give very different values."], "caution": "Some of these results are doubtful; see the notes after them.", "substrate": {"formula": "ScAl3", "space_group": "Pm-3m", "lattice_lengths_A": [4.079, 4.079, 4.079], "face": "(100)", "cells_in_the_ending": 1, "outer_planes_before_relaxing": "Al₂, ScAl at 2.0 Å", "on_the_relaxed_bare_face": "each element's outermost atom lies at a depth of 0.0 Å for Al and 2.1 Å for Sc", "bare_work_function_eV": 4.42}, "film": {"formula": "NdHg", "space_group": "Pm-3m", "lattice_lengths_A": [3.8, 3.8, 3.8], "face": "(110)", "cells_in_the_ending": 1, "outer_planes_before_relaxing": "NdHg, NdHg at 2.7 Å", "on_the_relaxed_bare_face": "each element's outermost atom lies at a depth of 0.0 Å for Nd and 0.0 Å for Hg", "note": "The lattice lengths are the unstrained crystal's, and the bare levels the strained film's.", "bare_work_function_eV": 3.52}, "fit": "5 cells of NdHg(110) on 6 of ScAl₃(100), with [1-1-2] along [012], in 99.9 Å² and 122 atoms; the film is strained by +1.8% and −4.0% in the plane and +2.1% along its normal", "values": {"work_of_separation_J_per_m2": 2.19, "shortest_distance_across_A": 2.76, "contact_potential_eV": -0.9}, "standard_errors": {}, "definitions": {"work_of_separation_J_per_m2": "The energy to part the interface into two relaxed slabs, with the film still strained.", "shortest_distance_across_A": "The shortest distance between an atom of the substrate and one of the film.", "contact_potential_eV": "The film's work function less the substrate's, on the bare faces that join."}, "search": ["the learned potential PET-MAD, with D3's dispersion, relaxed 32 placings of 2 pairs of endings, and has a work of separation of 2.27 J/m² for this one", "ScAl₃ ends, before relaxing and in one cell of its face, in Al₂, ScAl at 2.0 Å", "NdHg ends, before relaxing and in one cell of its face, in NdHg, NdHg at 2.7 Å", "the potential has no spin, and was given La in place of Nd"], "other_endings": ["in the same DFT with ScAl₃ ending in ScAl, Al₂ at 2.0 Å, which ranks 0.40 J/m² behind: contact potential −0.23 eV and work of separation 1.79 J/m², with a bare work function of 3.76 eV for ScAl₃ and Hg–Al nearest across (its joined cell's furthest atom, of Hg, moved 0.34 Å)"], "bonding": "shortest distance across 2.76 Å (Hg–Al, the film's atom first); contacts within 1.17 times their covalent radii and 0.7 Å of both atoms' shortest: Hg–Al 9.0 per nm² at 2.76–2.92 Å, Nd–Al 20.0 per nm² at 3.02–3.42 Å", "structure": {"cell_A": [[4.079, 8.159, 0.0], [-8.159, 8.159, 0.0], [0.0, 0.0, 38.4]], "symbols": "Sc Al Al Al Sc Al Al Al Sc Al Al Al Sc Al Al Al Sc Al Al Al Sc Al Al Al Sc Al Al Al Sc Al Al Al Sc Al Al Al Sc Al Al Al Sc Al Al Al Sc Al Al Al Sc Al Al Al Sc Al Al Al Sc Al Al Al Sc Al Al Al Sc Al Al Al Sc Al Al Al Nd Hg Nd Hg Nd Hg Nd Hg Nd Hg Nd Hg Nd Hg Nd Hg Nd Hg Nd Hg Nd Hg Nd Hg Nd Hg Nd Hg Nd Hg Nd Hg Nd Hg Nd Hg Nd Hg Nd Hg Nd Hg Nd Hg Nd Hg Nd Hg Nd Hg", "substrate_atoms": 72, "positions_from_the_learned_potential_A": [[-4.08, 4.08, 7.07], [-2.04, 6.12, 7.05], [-4.08, 6.12, 9.08], [-2.04, 4.09, 9.08], [-4.08, 4.08, 11.15], [-2.04, 6.12, 11.15], [-4.08, 6.11, 13.19], [-2.05, 4.08, 13.19], [-0.02, 12.24, 15.23], [-2.04, 6.13, 15.27], [-4.04, 6.14, 17.36], [-2.05, 4.18, 17.33], [-4.08, 8.16, 7.07], [-2.04, 10.2, 7.05], [-4.08, 10.2, 9.08], [-2.04, 8.17, 9.08], [-4.08, 8.16, 11.15], [-2.04, 10.2, 11.15], [-4.08, 10.18, 13.18], [-2.03, 8.16, 13.2], [-4.07, 8.14, 15.21], [-2.06, 10.19, 15.31], [-4.12, 10.2, 17.26], [-2.03, 8.11, 17.36], [-4.08, 12.24, 7.07], [-6.12, 6.12, 7.05], [-4.08, 14.28, 9.08], [-2.04, 12.24, 9.08], [-4.08, 12.24, 11.15], [-6.12, 6.12, 11.15], [-4.08, 14.29, 13.18], [-2.03, 12.24, 13.18], [-4.06, 12.25, 15.13], [-6.11, 6.12, 15.3], [-4.1, 14.19, 17.25], [-2.16, 12.22, 17.28], [-0.0, 0.0, 7.07], [-6.12, 10.2, 7.05], [0.0, 2.04, 9.08], [-6.12, 8.17, 9.08], [-0.0, 0.0, 11.15], [-6.12, 10.2, 11.15], [-0.01, 2.03, 13.19], [-6.12, 8.15, 13.19], [-4.07, 16.31, 15.22], [-6.11, 10.19, 15.22], [0.09, 2.08, 17.35], [-6.08, 8.25, 17.34], [-0.0, 4.08, 7.07], [2.04, 6.12, 7.05], [0.0, 6.12, 9.08], [2.04, 4.09, 9.08], [-0.0, 4.08, 11.15], [2.04, 6.12, 11.15], [-0.0, 6.13, 13.19], [2.03, 4.09, 13.17], [-0.02, 4.08, 15.18], [2.03, 6.1, 15.28], [-0.02, 6.11, 17.29], [-6.09, 12.14, 17.18], [-0.0, 8.16, 7.07], [-2.04, 2.04, 7.05], [0.0, 10.2, 9.08], [2.04, 8.17, 9.08], [-0.0, 8.16, 11.15], [-2.04, 2.04, 11.15], [0.01, 10.2, 13.2], [2.04, 8.17, 13.19], [0.02, 8.19, 15.22], [-2.03, 2.06, 15.31], [-0.03, 10.23, 17.3], [2.09, 8.15, 17.26], [-1.15, 12.48, 31.35], [-4.01, 14.12, 31.14], [-6.46, 6.79, 28.34], [-2.78, 11.69, 28.58], [-1.15, 12.51, 25.56], [-4.01, 14.14, 25.56], [-6.31, 6.78, 22.62], [-2.82, 11.7, 22.71], [-0.37, 12.24, 19.78], [-3.49, 13.02, 19.87], [0.48, 1.06, 31.35], [-2.37, 2.69, 31.14], [-0.75, 3.53, 28.34], [2.93, 8.43, 28.58], [0.48, 1.08, 25.56], [-2.37, 2.71, 25.56], [-0.72, 3.41, 22.53], [2.94, 8.4, 22.82], [-4.12, 16.18, 19.71], [-1.59, 2.64, 19.55], [-1.96, 5.96, 31.35], [-4.82, 7.59, 31.14], [-3.19, 8.42, 28.34], [-3.59, 5.16, 28.58], [-1.97, 5.98, 25.56], [-4.82, 7.61, 25.56], [-3.22, 8.47, 22.54], [-3.49, 5.16, 22.83], [-1.78, 6.06, 19.98], [-4.86, 7.39, 19.75], [-4.41, 10.85, 31.35], [0.89, 4.32, 31.14], [2.52, 5.16, 28.34], [-6.04, 10.06, 28.58], [-4.41, 10.87, 25.56], [0.89, 4.35, 25.56], [2.51, 5.26, 22.51], [-6.04, 10.07, 22.99], [-5.93, 10.49, 19.9], [1.69, 5.51, 19.41], [1.3, 7.59, 31.35], [-1.56, 9.22, 31.14], [0.07, 10.05, 28.34], [-0.33, 6.8, 28.58], [1.3, 7.61, 25.56], [-1.56, 9.24, 25.56], [0.07, 10.06, 22.8], [-0.35, 6.79, 22.86], [0.27, 8.3, 19.74], [-2.6, 9.81, 19.59]], "relaxed_positions_A": [[-4.08, 4.08, 7.07], [-2.04, 6.12, 7.05], [-4.08, 6.12, 9.08], [-2.04, 4.09, 9.08], [-4.08, 4.08, 11.15], [-2.04, 6.12, 11.15], [-4.07, 6.11, 13.21], [-2.05, 4.08, 13.21], [-0.02, 12.25, 15.25], [-2.04, 6.13, 15.31], [-4.02, 6.17, 17.39], [-2.05, 4.15, 17.37], [-4.08, 8.16, 7.07], [-2.04, 10.2, 7.05], [-4.08, 10.2, 9.08], [-2.04, 8.17, 9.08], [-4.08, 8.16, 11.15], [-2.04, 10.2, 11.15], [-4.08, 10.19, 13.19], [-2.03, 8.16, 13.2], [-4.08, 8.14, 15.22], [-2.05, 10.18, 15.31], [-4.11, 10.19, 17.27], [-2.02, 8.11, 17.38], [-4.08, 12.24, 7.07], [-6.12, 6.12, 7.05], [-4.08, 14.28, 9.08], [-2.04, 12.24, 9.08], [-4.08, 12.24, 11.15], [-6.12, 6.12, 11.15], [-4.08, 14.29, 13.2], [-2.03, 12.24, 13.19], [-4.08, 12.24, 15.15], [-6.12, 6.12, 15.33], [-4.11, 14.19, 17.28], [-2.18, 12.21, 17.28], [-0.0, 0.0, 7.07], [-6.12, 10.2, 7.05], [0.0, 2.04, 9.08], [-6.12, 8.17, 9.08], [-0.0, 0.0, 11.15], [-6.12, 10.2, 11.15], [-0.01, 2.04, 13.21], [-6.12, 8.15, 13.2], [-4.08, 16.31, 15.25], [-6.12, 10.19, 15.26], [0.06, 2.1, 17.42], [-6.09, 8.27, 17.38], [-0.0, 4.08, 7.07], [2.04, 6.12, 7.05], [0.0, 6.12, 9.08], [2.04, 4.09, 9.08], [-0.0, 4.08, 11.15], [2.04, 6.12, 11.15], [-0.01, 6.13, 13.21], [2.03, 4.08, 13.18], [-0.01, 4.08, 15.22], [2.03, 6.11, 15.3], [-0.01, 6.11, 17.33], [-6.1, 12.15, 17.24], [-0.0, 8.16, 7.07], [-2.04, 2.04, 7.05], [0.0, 10.2, 9.08], [2.04, 8.17, 9.08], [-0.0, 8.16, 11.15], [-2.04, 2.04, 11.15], [0.01, 10.21, 13.21], [2.04, 8.17, 13.2], [0.02, 8.18, 15.24], [-2.03, 2.07, 15.33], [-0.04, 10.24, 17.32], [2.09, 8.16, 17.27], [-1.06, 12.46, 31.12], [-3.91, 14.09, 30.91], [-6.36, 6.76, 28.11], [-2.68, 11.67, 28.35], [-1.06, 12.48, 25.33], [-3.91, 14.11, 25.33], [-6.32, 6.79, 22.61], [-2.74, 11.73, 22.6], [-0.42, 12.26, 19.76], [-3.47, 13.11, 19.92], [0.58, 1.04, 31.12], [-2.28, 2.67, 30.91], [-0.65, 3.5, 28.11], [3.03, 8.4, 28.35], [0.57, 1.06, 25.33], [-2.28, 2.69, 25.33], [-0.61, 3.46, 22.46], [2.98, 8.45, 22.71], [-4.18, 16.14, 19.71], [-1.66, 2.58, 19.64], [-1.87, 5.93, 31.12], [-4.73, 7.56, 30.91], [-3.1, 8.4, 28.11], [-3.5, 5.14, 28.35], [-1.87, 5.95, 25.33], [-4.73, 7.58, 25.33], [-3.14, 8.55, 22.43], [-3.47, 5.22, 22.72], [-1.8, 6.0, 19.99], [-4.9, 7.37, 19.8], [-4.32, 10.83, 31.12], [0.98, 4.3, 30.91], [2.61, 5.13, 28.11], [-5.95, 10.03, 28.35], [-4.32, 10.85, 25.33], [0.98, 4.32, 25.33], [2.55, 5.29, 22.51], [-5.98, 10.11, 22.89], [-5.81, 10.52, 19.92], [1.56, 5.41, 19.55], [1.39, 7.56, 31.12], [-1.47, 9.19, 30.91], [0.16, 10.03, 28.11], [-0.24, 6.77, 28.35], [1.39, 7.58, 25.33], [-1.47, 9.22, 25.33], [0.18, 10.14, 22.66], [-0.32, 6.91, 22.72], [0.29, 8.29, 19.7], [-2.53, 9.86, 19.59]], "largest_force_eV_per_A": 0.028}, "notes_on_the_results": {"warnings": ["The joined cell has rearranged, moving an atom of Nd in NdHg by 1.5 Å, and another search could end elsewhere."]}, "run_times": ["structure search with the learned potential PET-MAD and D3 (122 atoms): 218 s on 16 vCPUs (AMD EPYC).", "r²SCAN+rVV10 relaxation of a slab in our DFT code, 5 runs (50 to 122 atoms): 55 to 477 s each on 16 vCPUs (Intel Xeon).", "r²SCAN+rVV10 single point of a slab in our DFT code, 5 runs (50 to 122 atoms): 51 to 427 s each on 16 vCPUs (Intel Xeon)."]}